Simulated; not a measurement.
{"formula": "NbS2Br2", "space_group": "P-1", "property": "spin–orbit splittings at the band edges", "method": {"name": "r²SCAN with spin–orbit coupling", "program": "dft", "known_error": "In our tests on 11 semiconductors with no atom heavier than tellurium, r²SCAN's split-off energies were typically 5% under the measured ones (in Carrier and Wei, arXiv:cond-mat/0403409), while its gaps are usually too narrow, and its spin splittings have had only one test against measurement (Sakano et al., arXiv:1205.3005)."}, "notes": ["The bands, and so the gap, were made self-consistent with spin–orbit coupling, with no atom moved.", "The crystal has an inversion, which with time reversal keeps every level twofold, so no band's spins are split.", "Coordinates of k are in the reciprocal axes of the conventional cell.", "The remaining notes are on the crystal's structure and ground state.", "The gap in r²SCAN+rVV10 is typically 20 to 30% too narrow, by our tests."], "structure": {"cell": {"a": 6.562, "b": 6.569, "c": 7.264, "alpha": 89.91, "beta": 67.38, "gamma": 60.47}, "sites": [["Nb", "2i", 0.1269, 0.1244, 0.4991], ["S", "2i", 0.1466, 0.9406, 0.1879], ["S", "2i", 0.2009, 0.7604, 0.6344], ["Br", "2i", 0.2446, 0.4179, 0.2647], ["Br", "2i", 0.348, 0.1792, 0.7353]], "relaxed_in": "r²SCAN+rVV10", "starting_structure": "a calculated one from the Materials Project"}, "values": {"r²SCAN_gap_without_the_coupling_eV": 1.7, "r²SCAN_gap_with_the_coupling_eV": 1.7, "valence_top_at": "near k = (0.35, 0.31, 0.52)", "conduction_bottom_at": "near k = (0.5, 0.46, 0.23)", "valence_spin_splitting_meV": 0, "valence_spin_splitting_coefficient_α_eV_Å": 0, "conduction_spin_splitting_meV": 0, "conduction_spin_splitting_coefficient_α_eV_Å": 0}, "ground_state": {"method": "r²SCAN+rVV10", "program": "dft", "energy_above_hull_meV_per_atom": 0, "magnetic_order": "none"}, "notes_on_the_results": {"notes": ["Without the coupling, neither edge is a threefold level that lies clear of the other bands, so no split-off energy is given."]}, "run_times": {"this_property": ["r²SCAN single point (10 atoms, 48 k-points): 8 s on 4 vCPUs (AMD EPYC).", "r²SCAN single point (10 atoms, 180 k-points): 9 s on 16 vCPUs (AMD EPYC).", "r²SCAN single point with band energies (10 atoms, 48 k-points, bands at 190 k-points): 9 s on 16 vCPUs (AMD EPYC).", "r²SCAN single point with band energies, 2 runs (10 atoms, 48 k-points): 11 s (bands at 30 k-points) and 15 s (bands at 60 k-points) on 4 vCPUs (AMD EPYC).", "r²SCAN+SOC single point with band energies (10 atoms, 48 k-points, with a search for the band edges over many further k-points): 14 s on 16 vCPUs (AMD EPYC).", "Together these used 11 vCPU-minutes."]}}